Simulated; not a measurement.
{"formula": "Li2ThSnBr8", "space_group": "P-1", "property": "Mössbauer parameters", "of": {"nucleus": "119Sn"}, "method": {"name": "r²SCAN+rVV10", "program": "dft", "known_error": "In our tests its isomer shifts missed 27 measured ones by 0.12 mm/s on average, and its splittings were typically a quarter off, and too large for tin(II)."}, "notes": ["The parameters are for atoms at rest. Velocities are for the γ ray of 23.87 keV. The splitting has the sign of eQVzz, for the excited level's tabulated quadrupole moment Q of −132 mb (Stone, IAEA, INDC(NDS)-0833, 2021).", "The isomer shift is against CaSnO₃ or SnO₂, from the density at the nucleus by a straight line that is fitted to the measured shifts of 27 sites. How well it ranks similar crystals hasn't been tested.", "Spin–orbit coupling is left out, which can move the gradients at and beside Th and Sn. In our tests it moved some heavy elements' by next to nothing, and Bi's in Bi₂Se₃ by over half.", "The remaining notes are on the crystal's structure and ground state.", "The gap of a halide in r²SCAN+rVV10 is typically 25 to 35% too narrow, by our tests."], "values": {"sites": {"Sn": {"isomer_shift_mm_per_s": 4.21, "quadrupole_splitting_mm_per_s": 0.72, "Vzz_1e21_V_per_m2": -7.98, "asymmetry": 0.75, "Vzz_axis": "towards a neighbouring Br"}}}, "structure": {"cell": {"a": 6.787, "b": 6.912, "c": 8.781, "alpha": 72.38, "beta": 89.91, "gamma": 78.11}, "sites": [["Li", "2i", 0.4569, 0.354, 0.6721], ["Th", "1a", 0, 0, 0], ["Sn", "1b", 0, 0, 0.5], ["Br", "2i", 0.1177, 0.2385, 0.1822], ["Br", "2i", 0.0978, 0.2646, 0.697], ["Br", "2i", 0.39, 0.748, 0.0466], ["Br", "2i", 0.407, 0.741, 0.5651]], "relaxed_in": "r²SCAN+rVV10", "starting_structure": "a calculated one from the Alexandria database"}, "ground_state": {"method": "r²SCAN+rVV10", "program": "dft", "energy_above_hull_meV_per_atom": 60, "magnetic_order": "none"}, "notes_on_the_results": {"notes": ["By Löwdin's projections, Sn's valence shell holds 1.96 s and 1.41 p electrons, of which the p orbital along the axis of Vzz holds 0.52 electrons, and the two across it 0.45 each on average. These counts move charge from anions to cations, so they compare only between sites with like neighbours, and to about 0.03 electron. In our tests an imbalance of under 0.2 electron followed the gradient poorly. In a few test crystals an s electron was worth about +3.6 mm/s of shift, and a p electron −0.4."]}, "run_times": {"this_property": ["r²SCAN+rVV10 single point with electric field gradients (12 atoms, 120 k-points): 13 s on 16 vCPUs (Intel Xeon).", "r²SCAN+rVV10 single point (12 atoms, 120 k-points): 17 s on 16 vCPUs (Intel Xeon).", "Together these used 8.0 vCPU-minutes."]}}